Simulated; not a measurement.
{"subject": "Diffusion of Cl in place of Ru, with one Ru vacancy, along the coincidence interface of RuAl(110) with N-terminated TiN(111)", "series": ["Vacancies, alone or with a guest, diffusing along the coincidence interface of RuAl(110) with N-terminated TiN(111), in which the moving element changes", "Diffusion of Cl in place of Ru, with one Ru vacancy, along interfaces of RuAl (CsCl type), in which the liner or cap changes"], "method": "Plane-wave PAW r²SCAN, at a cutoff of 510 eV, with no spin–orbit coupling, zero-point energy, tunnelling or entropy. The periodic cell has 303 sites and one defect, 8.9 Å from its images. Its size is fixed, as are the atoms at its second interface, 12.1 Å away through the RuAl and 8.9 Å on the other side. The perfect crystal's cell has 128 sites, and meshes that are about as dense. The perfect crystal's lowest form was also relaxed in r²SCAN in a cell of 432 sites. That changes its lowest energy by -0.16 eV in r²SCAN, and the segregation energies count from there. PBEsol and RPBE take r²SCAN's change. The perfect crystal's barriers are still the smaller cell's. A learned potential proposed the defect's forms and the hops between them, some of several atoms at once, from 4.5 Å into the RuAl, where heights are negative, to 1.0 Å beyond the interface. The guest wasn't tried on the sites of the TiN or inside that, where it may lie lower. An optimiser of ours then relaxed on r²SCAN's forces the forms that might be lowest, and the forms and saddles of the lowest routes, aiming at 0.03 eV/Å, on 3 k-points and with a Gaussian smearing of 0.25 eV. Those runs had no spin. It passed by those of the host's hops that the potential, corrected by the case's DFT results, put about 0.3 eV or more under their route's top. For some lesser hop it found only a path that stays under the route's top, and no saddle. Hops in which atoms pass from site to site in a ring round the cell, or that take an antisite about half its width from the rest of the defect, were left out. Each relaxed hop was traced from end to end, in steps that move no atom by more than about 1 Å, so a short one may have no points but its ends and its top. No frequencies were calculated. Each energy is a single point on 18 k-points, with a search for lower electronic states, extrapolated from a smearing of 0.15 eV. There the program solves a few k-points and interpolates to the rest, and the search's trials take a coarser mesh. The other methods are such single points on r²SCAN's deciding structures, on 18 k-points, scaled to their own volume of RuAl: PBEsol (480 eV, lengths × 0.9975) and RPBE (480 eV, lengths × 1.0131). Lengths, charges and moments are r²SCAN's. A route is a chain of hops that carries Cl on without end, at least partly along the named direction, and its migration barrier is its highest point over that defect's lowest form. A guest and its vacancy or extra atom travel together, within about half the cell's width, so routes on which they part are left out. Of the host's atoms only Ru was sent from site to site, so forms and routes with antisites weren't sought, though any that turned up count. They could raise or lower the barrier. Each migration barrier counts from the lowest state in its own cell, so where the interface binds the mover it can have a higher one than the crystal and still carry more.", "known_errors": "In random cases without a gap, a second search, twice as hard and on another potential, changed the easiest direction's value by 0.03 eV on average (2% of the mean value), and by over 0.1 eV in 4 of 32, and the other direction's by 0.02 eV on average (1% of the mean value), and by over 0.1 eV in 3 of 32. In tests, mostly of metals' grain boundaries, a new search in a cell of about twice the area changed the easiest direction's value by 0.15 eV on average (8% of the mean value), and by over 0.1 eV in 7 of 12, and the other direction's by 0.13 eV on average (6% of the mean value), and by over 0.1 eV in 3 of 11. One ordered boundary or interface at 0 K isn't a real one, which is more disordered and has many routes. ", "lab_check": "This sort missed its lab check, of activation energies along wires' interfaces. Differences between liners or caps were off by 0.39 eV, or 128% of their measured size. Real liners and caps are often amorphous, and ours are crystals.", "clean_interface": {"method": "r²SCAN", "surface_cells_of_wire_and_partner": [13, 21], "angle_between_their_shortest_lattice_vectors_deg": 11.3, "wire_strain_percent": 0, "partner_principal_strains_percent": [1.7, -1.2], "wire_thickness_A": 12.1, "partner_thickness_A": 8.9, "wire_atoms_in_a_full_layer": 26, "wire_atoms_added_at_the_interface": 0, "wires_outer_layers": [{"atoms": 26, "spacing_from_the_partners_first_layer_A": 1.68}], "pairs_across_the_interface": {"Al-N": {"shortest_A": 1.88, "within_2.3_A": {"pairs_per_nm2": 9.2, "mean_A": 2.01}}, "Al-Ti": {"shortest_A": 2.77, "within_3.37_A": {"pairs_per_nm2": 12.8, "mean_A": 3.13}}, "Ru-N": {"shortest_A": 1.94, "within_2.6_A": {"pairs_per_nm2": 14.1, "mean_A": 2.15}}, "Ru-Ti": {"shortest_A": 2.65, "within_3.67_A": {"pairs_per_nm2": 20.2, "mean_A": 3.22}}}, "work_of_separation_J_m2": 2.64, "work_of_parting_one_layer_within_the_wire_J_m2": 4.56, "found_by": "learned potentials' searches over translations and the number of the wire's formula units, with the lowest forms relaxed in r²SCAN. The orientation and termination were chosen, and the interface was kept sharp."}, "doubts": ["Some of these results are doubtful; see the notes after them."], "in_the_perfect_crystal": [{"defect": "Cl in place of Ru, with one Ru vacancy", "searched": {"PET-MAD": {"starts": 20, "forms": 4, "paths": 20}, "r²SCAN": {"forms": 3, "paths": 3, "further_tops_looked_at": 4}}, "forms": [{"form": "A", "Cl": {"neighbours_A": {"Al": [2.37, 2.54, 2.73, 2.73, 2.88, 2.89, 3.05], "Ru": [2.57, 2.59]}, "next_atom_beyond_those_A": 3.19, "Voronoi_volume_A3": 15.6, "from_the_nearest_Ru_site_A": 0.54, "Bader_charge_e": -0.94, "moment_muB": 0.02}, "emptiest_Ru_site_before_it_was_emptied": {"neighbours_A": {"Al": [2.58, 2.58, 2.58, 2.58, 2.58, 2.58, 2.58, 2.58], "Ru": [2.98, 2.98, 2.98, 2.98, 2.98, 2.98]}, "next_atom_beyond_those_A": 4.22, "Voronoi_volume_A3": 13.3}, "nearest_atom_to_that_site_now_A": 2.58, "Cl_to_that_A": 2.86, "over_the_lowest_form_eV": {"r²SCAN": 0.0}}, {"form": "B", "Cl": {"neighbours_A": {"Al": [2.41, 2.47, 2.78, 2.79, 2.83, 2.83], "Ru": [2.56, 2.57, 2.98]}, "next_atom_beyond_those_A": 3.1, "Voronoi_volume_A3": 15.0, "from_the_nearest_Ru_site_A": 0.54, "Bader_charge_e": -0.9}, "emptiest_Ru_site_before_it_was_emptied": {"neighbours_A": {"Al": [2.58, 2.58, 2.58, 2.58, 2.58, 2.58, 2.58, 2.58], "Ru": [2.98, 2.98, 2.98, 2.98, 2.98, 2.98]}, "next_atom_beyond_those_A": 4.22, "Voronoi_volume_A3": 13.3}, "nearest_atom_to_that_site_now_A": 2.5, "Cl_to_that_A": 4.76, "over_the_lowest_form_eV": {"r²SCAN": 0.45}}], "main_hops": [{"hop": 1, "between_forms": ["A", "A"], "atoms_that_move_A": [["Cl", 2.74]], "Cl_at_the_top": {"neighbours_A": {"Al": [2.38, 2.38, 2.38, 2.38]}, "next_atom_beyond_those_A": 3.34, "Voronoi_volume_A3": 18.3, "Bader_charge_e": -1.06}, "top_over_its_two_ends_eV": {"r²SCAN": [0.54, 0.54]}, "top_over_the_lowest_form_eV": {"r²SCAN": 0.54}}, {"hop": 2, "between_forms": ["B", "A"], "atoms_that_move_A": [["Ru", 2.97], ["Cl", 0.98]], "Cl_at_the_top": {"neighbours_A": {"Al": [2.38, 2.51, 2.73, 2.79, 2.84, 2.85], "Ru": [2.51, 2.64, 2.84]}, "next_atom_beyond_those_A": 3.09, "Voronoi_volume_A3": 15.1, "Bader_charge_e": -0.91}, "top_over_its_two_ends_eV": {"r²SCAN": [1.84, 2.29]}, "top_over_the_lowest_form_eV": {"r²SCAN": 2.29}}], "lowest_route_in_any_direction": {"hops_in_a_repeat": 7, "repeat_A": 2.98, "highest_hop": 2, "migration_barrier_eV": {"r²SCAN": 2.29, "PBEsol": 2.36, "RPBE": 2.15}}}], "at_the_interface": [{"defect": "Cl in place of Ru, with one Ru vacancy", "searched": {"PET-MAD": {"starts": 292, "forms": 305, "paths": 418}, "r²SCAN": {"forms": 55, "paths": 44, "further_tops_looked_at": 14}}, "forms": [{"form": "A", "Cl": {"height_A": -1.4, "neighbours_A": {"Al": [2.37, 2.4, 2.64, 2.69, 2.71, 2.92], "Ru": [2.47, 2.5], "N": [2.67, 2.82, 2.98]}, "next_atom_beyond_those_A": 3.35, "Voronoi_volume_A3": 13.4, "from_the_nearest_Ru_site_A": 0.77, "Bader_charge_e": -0.96}, "emptiest_Ru_site_before_it_was_emptied": {"height_A": -0.73, "neighbours_A": {"N": [2.08, 2.13]}, "next_atom_beyond_those_A": 2.55, "Voronoi_volume_A3": 12.1}, "nearest_atom_to_that_site_now_A": 2.1, "Cl_to_that_A": 3.0, "over_the_lowest_form_eV": {"r²SCAN": 0.0}}, {"form": "B", "Cl": {"height_A": -1.82, "neighbours_A": {"Al": [2.27, 2.33, 2.64, 2.78], "Ru": [2.44]}, "next_atom_beyond_those_A": 3.05, "Voronoi_volume_A3": 16.9, "from_the_nearest_Ru_site_A": 1.14, "Bader_charge_e": -1.0}, "emptiest_Ru_site_before_it_was_emptied": {"height_A": -0.93, "neighbours_A": {"N": [1.97]}, "next_atom_beyond_those_A": 2.53, "Voronoi_volume_A3": 12.7}, "nearest_atom_to_that_site_now_A": 1.91, "Cl_to_that_A": 1.91, "over_the_lowest_form_eV": {"r²SCAN": 2.26}}, {"form": "C", "Cl": {"height_A": -2.9, "neighbours_A": {"Al": [2.27, 2.67, 2.68, 2.81, 2.92, 2.93], "Ru": [2.5, 2.53, 2.64]}, "next_atom_beyond_those_A": 3.02, "Voronoi_volume_A3": 14.7, "from_the_nearest_Ru_site_A": 0.63, "Bader_charge_e": -0.86}, "emptiest_Ru_site_before_it_was_emptied": {"height_A": -0.79, "neighbours_A": {"N": [2.03]}, "next_atom_beyond_those_A": 2.47, "Voronoi_volume_A3": 12.8}, "nearest_atom_to_that_site_now_A": 2.01, "Cl_to_that_A": 4.3, "over_the_lowest_form_eV": {"r²SCAN": 2.65}}], "main_hops": [{"hop": 1, "between_forms": ["one that isn't listed", "B"], "atoms_that_move_A": [["Ru", 3.26], ["Cl", 1.12], ["Al", 0.96]], "Cl_at_the_top": {"height_A": -1.96, "neighbours_A": {"Al": [2.27, 2.64, 2.71, 2.75], "Ru": [2.44, 2.56]}, "next_atom_beyond_those_A": 3.01, "Voronoi_volume_A3": 16.8, "Bader_charge_e": -0.91, "moment_muB": 0.0}, "top_over_the_lowest_form_eV": {"r²SCAN": 4.21}}, {"hop": 2, "between_forms": ["C", "B"], "atoms_that_move_A": [["Ru", 3.46], ["Cl", 1.45]], "Cl_at_the_top": {"height_A": -2.04, "neighbours_A": {"Al": [2.23, 2.63, 2.67, 2.77], "Ru": [2.43, 2.47]}, "next_atom_beyond_those_A": 3.1, "Voronoi_volume_A3": 15.8, "Bader_charge_e": -0.93, "moment_muB": 0.0}, "top_over_its_two_ends_eV": {"r²SCAN": [1.65, 2.04]}, "top_over_the_lowest_form_eV": {"r²SCAN": 4.3}}], "lowest_route_along_[001]": {"hops_in_a_repeat": 40, "repeat_A": {"[001]": 17.9, "[1-10]": 4.22}, "highest_hop": 2, "migration_barrier_eV": {"r²SCAN": 4.3, "PBEsol": 4.2, "RPBE": 3.96}}, "lowest_route_along_[1-10]": {"hops_in_a_repeat": 40, "repeat_A": {"[001]": 17.9, "[1-10]": 4.22}, "highest_hop": 2, "migration_barrier_eV": {"r²SCAN": 4.3, "PBEsol": 4.2, "RPBE": 3.96}}}], "result": {"in the perfect crystal": {"migration_barrier_eV": {"r²SCAN": 2.29, "PBEsol": 2.36, "RPBE": 2.15}}, "along [001]": {"migration_barrier_eV": {"r²SCAN": 4.3, "PBEsol": 4.2, "RPBE": 3.96}}, "along [1-10]": {"migration_barrier_eV": {"r²SCAN": 4.3, "PBEsol": 4.2, "RPBE": 3.96}}, "segregation_energy_eV_negative_if_bound": {"r²SCAN": -3.53, "PBEsol": -3.3, "RPBE": -3.19}, "easiest_top_over_the_lowest_state_in_the_perfect_crystal_eV": {"r²SCAN": 0.77, "PBEsol": 0.9, "RPBE": 0.77}, "easiest_direction_less_the_perfect_crystal_eV": {"r²SCAN": 2.02, "PBEsol": 1.84, "RPBE": 1.81}, "agreement": "The methods agree on the sign. In r²SCAN, PBEsol and RPBE the migration barrier is higher along the interface. They span 0.21 eV, or 10% of the largest.", "with_the_segregation_energy_counted": {"about": "That difference plus the segregation energy is the change in the activation energy of the flux that this defect carries, while it's dilute and in equilibrium with the perfect crystal. A strongly bound one soon fills its sites, and then gains less. Another defect may carry more.", "easiest_direction_less_the_perfect_crystal_eV": {"r²SCAN": -1.52, "PBEsol": -1.46, "RPBE": -1.38}, "agreement": "The methods agree on the sign. In r²SCAN, PBEsol and RPBE that flux has a lower activation energy along the interface. They span 0.14 eV, or 9% of the largest."}, "log10_rates": {"about": "The common logarithm of (kT/h) exp(−E/kT), per second, with that migration barrier as E. The prefactor is assumed, and entropies and correlation are left out, so it may be off by a few powers of ten. It's for a defect that is already there.", "at_100_C": {"easiest direction": {"r²SCAN": -45.2, "PBEsol": -43.8, "RPBE": -40.6, "spread": 4.6}, "perfect crystal": {"r²SCAN": -18.0, "PBEsol": -19.0, "RPBE": -16.1, "spread": 2.9}}, "at_400_C": {"easiest direction": {"r²SCAN": -19.0, "PBEsol": -18.3, "RPBE": -16.5, "spread": 2.5}, "perfect crystal": {"r²SCAN": -4.0, "PBEsol": -4.5, "RPBE": -2.9, "spread": 1.6}}}}, "structures": {"of": "Cl in place of Ru, with one Ru vacancy, at the interface, relaxed in r²SCAN", "cell_A": [[-2.9827, 8.4365, 0.0], [-17.8964, -4.2182, 0.0], [0.0428, -0.6317, 20.9972]], "interface_at_z_A": 10.5, "symbols": "Al Al Al Al Al Al Al Al Al Al Al Al Al Ti Ti Ti Ti Ti Ti Ti Ti Ti Ti Ti Ti Ti Ti Ti Ti Ti Ti Ti Ti Ti N N N N N N N N N N N N N N N N N N N N N Ru Ru Ru Ru Ru Ru Ru Ru Ru Ru Ru Ru Ru Al Al Al Al Al Al Al Al Al Al Al Al Al Al Al Al Al Al Al Al Al Al Al Al Al Al Al Al Al Al Al Al Al Al Al Al Al Al Al Al Al Al Al Al Al Al Al Al Al Al Al Al Al Al Al Al Al Al Al Al Al Al Al Al Al N N N N N N N N N N N N N N N N N N N N N Ti Ti Ti Ti Ti Ti Ti Ti Ti Ti Ti Ti Ti Ti Ti Ti Ti Ti Ti Ti Ti N N N N N N N N N N N N N N N N N N N N N Ti Ti Ti Ti Ti Ti Ti Ti Ti Ti Ti Ti Ti Ti Ti Ti Ti Ti Ti Ti Ti N N N N N N N N N N N N N N N N N N N N N Ru Ru Ru Ru Ru Ru Ru Ru Ru Ru Ru Ru Ru Ru Ru Ru Ru Ru Ru Ru Ru Ru Ru Ru Ru Ru Ru Ru Ru Ru Ru Ru Ru Ru Ru Ru Ru Ru Ru Ru Ru Ru Ru Ru Ru Ru Ru Ru Ru Ru Ru Ru Ru Ru Ru Ru Ru Ru Ru Ru Ru Ru Ru Cl", "lowest_form_A": [[4.07, -2.96, 20.23], [7.05, -7.25, 20.27], [7.02, -2.95, 20.13], [10.07, -7.24, 20.22], [9.94, -2.94, 20.15], [10.05, 1.24, 20.07], [12.95, -2.95, 20.23], [12.98, 1.25, 20.24], [15.9, -2.94, 20.19], [15.91, 1.29, 20.24], [18.9, -2.94, 20.0], [1.04, -3.0, 20.2], [4.07, -7.22, 20.16], [9.65, 1.23, 17.33], [9.64, -6.64, 17.4], [6.63, -6.01, 17.51], [14.61, 2.84, 17.38], [14.6, -4.99, 17.34], [11.64, -4.39, 17.37], [8.69, -3.79, 17.4], [5.67, -3.2, 17.34], [4.65, -8.25, 17.39], [19.56, -3.42, 17.26], [16.62, -2.8, 17.28], [13.67, -2.16, 17.41], [10.69, -1.56, 17.45], [7.67, -1.01, 17.46], [4.68, -0.43, 17.42], [3.65, -5.4, 17.45], [18.61, -0.58, 17.48], [15.66, 0.02, 17.44], [12.64, 0.64, 17.35], [2.67, -2.58, 17.34], [17.58, 2.24, 17.33], [12.95, -5.62, 18.62], [10.05, -4.92, 18.53], [7.0, -4.25, 18.61], [17.94, -3.88, 18.43], [14.98, -3.34, 18.5], [12.02, -2.62, 18.53], [9.03, -2.16, 18.51], [5.99, -1.6, 18.4], [4.98, -6.58, 18.49], [2.0, -6.07, 18.4], [16.96, -1.17, 18.32], [13.97, -0.44, 18.32], [10.95, 0.21, 18.43], [7.99, 0.69, 18.52], [8.03, -7.13, 18.57], [3.89, -3.72, 18.49], [0.98, -3.05, 18.32], [15.96, 1.76, 18.38], [12.97, 2.33, 18.62], [3.01, -0.92, 18.32], [3.0, -8.7, 18.33], [2.6, -5.1, 20.08], [2.6, -0.89, 20.22], [5.61, -5.18, 19.99], [5.53, -0.87, 20.19], [8.58, -5.18, 19.93], [8.48, -0.85, 20.08], [11.48, -5.02, 20.03], [11.48, -0.91, 20.07], [14.46, -5.02, 19.99], [14.42, -0.83, 20.17], [17.39, -5.05, 20.1], [17.35, -0.87, 20.23], [17.5, 3.38, 20.18], [4.02, -0.25, 1.32], [6.97, -4.48, 1.25], [7.02, -0.25, 1.25], [9.95, -4.47, 1.26], [9.96, -0.25, 1.21], [12.97, -4.46, 1.28], [12.9, -0.25, 1.28], [15.92, -4.45, 1.28], [15.9, -0.24, 1.36], [18.85, -4.46, 1.27], [18.95, -0.24, 1.28], [0.98, -0.26, 1.31], [4.0, -4.48, 1.25], [6.98, -6.59, 3.35], [6.98, -2.37, 3.32], [9.99, -6.58, 3.33], [9.96, -2.37, 3.32], [9.97, 1.86, 3.33], [12.95, -2.36, 3.34], [12.89, 1.86, 3.31], [15.94, -2.35, 3.35], [15.92, 1.86, 3.35], [18.9, -2.36, 3.36], [1.02, -2.36, 3.34], [3.97, -6.59, 3.35], [4.02, -2.37, 3.3], [6.99, -4.49, 5.45], [7.0, -0.26, 5.46], [9.97, -4.47, 5.45], [9.96, -0.26, 5.46], [12.98, -4.47, 5.48], [12.93, -0.26, 5.48], [15.9, -4.44, 5.48], [15.92, -0.23, 5.49], [18.87, -4.46, 5.47], [18.91, -0.26, 5.53], [1.02, -0.27, 5.46], [3.99, -4.51, 5.49], [4.03, -0.26, 5.47], [6.95, -2.38, 7.52], [10.01, -6.58, 7.54], [9.99, -2.37, 7.45], [9.96, 1.85, 7.54], [12.98, -2.36, 7.54], [12.92, 1.85, 7.62], [15.91, -2.32, 7.64], [15.73, 1.88, 7.37], [18.87, -2.35, 7.61], [1.2, -2.39, 7.44], [3.98, -6.63, 7.52], [4.02, -2.39, 7.57], [7.03, -6.59, 7.5], [7.03, -0.28, 9.78], [10.01, -4.5, 9.55], [9.99, -0.3, 9.6], [12.94, -4.46, 9.57], [12.93, -0.17, 9.59], [15.9, -4.58, 9.78], [15.68, -0.03, 10.0], [18.78, -4.4, 9.61], [19.03, -0.37, 9.84], [1.1, -0.3, 9.59], [4.03, -4.58, 9.57], [4.02, -0.23, 9.63], [7.01, -4.47, 9.6], [8.0, -7.18, 11.48], [4.99, -6.52, 11.49], [2.01, -5.81, 11.37], [12.92, -5.54, 11.2], [9.95, -4.99, 11.4], [7.02, -4.4, 11.48], [4.07, -3.72, 11.28], [18.95, 1.02, 11.25], [17.87, -3.95, 11.26], [14.98, -3.46, 11.35], [11.95, -2.78, 11.47], [8.95, -2.06, 11.47], [6.01, -1.37, 11.4], [3.04, -0.83, 11.32], [20.86, -4.47, 11.18], [16.89, -1.04, 11.28], [13.97, -0.54, 11.19], [10.92, 0.12, 11.28], [7.97, 0.65, 11.37], [15.87, 1.58, 11.29], [12.91, 2.35, 11.23], [6.35, 0.19, 12.53], [6.34, -7.62, 12.41], [3.32, -7.02, 12.38], [11.29, 1.77, 12.46], [11.3, -6.07, 12.43], [8.33, -5.46, 12.46], [5.34, -4.86, 12.46], [2.33, -4.25, 12.5], [16.25, 3.34, 12.34], [16.25, -4.47, 12.46], [13.27, -3.86, 12.44], [10.26, -3.25, 12.34], [7.3, -2.64, 12.3], [4.34, -2.03, 12.3], [1.34, -1.47, 12.26], [18.23, -2.22, 12.34], [15.24, -1.7, 12.37], [12.24, -1.06, 12.39], [9.29, -0.43, 12.52], [17.24, 0.58, 12.4], [14.23, 1.23, 12.3], [9.65, -6.59, 13.75], [6.66, -6.01, 13.74], [3.68, -5.39, 13.71], [14.59, -5.01, 13.7], [11.63, -4.4, 13.72], [8.66, -3.79, 13.74], [5.67, -3.16, 13.7], [2.69, -2.54, 13.63], [19.56, -3.39, 13.62], [16.59, -2.78, 13.65], [13.62, -2.18, 13.66], [10.64, -1.58, 13.7], [7.66, -0.99, 13.74], [4.67, -0.37, 13.74], [4.64, -8.22, 13.67], [18.58, -0.58, 13.66], [15.6, 0.01, 13.64], [12.62, 0.62, 13.64], [9.64, 1.25, 13.7], [17.59, 2.24, 13.6], [14.6, 2.81, 13.62], [8.0, 0.73, 14.96], [7.98, -7.12, 14.98], [4.99, -6.51, 14.94], [12.94, 2.31, 14.88], [12.96, -5.54, 14.92], [10.01, -4.94, 14.93], [7.01, -4.35, 14.94], [4.02, -3.72, 14.91], [3.01, -8.76, 14.81], [17.91, -3.95, 14.82], [14.93, -3.33, 14.89], [11.97, -2.71, 14.92], [8.98, -2.12, 14.93], [6.01, -1.52, 14.93], [3.02, -0.92, 14.86], [2.0, -5.93, 14.87], [16.96, -1.11, 14.86], [13.95, -0.5, 14.86], [10.97, 0.12, 14.91], [1.01, -3.1, 14.86], [15.9, 1.71, 14.85], [11.31, -6.05, 16.16], [8.32, -5.46, 16.19], [5.33, -4.89, 16.17], [16.26, -4.47, 16.1], [13.29, -3.84, 16.15], [10.32, -3.24, 16.16], [7.33, -2.67, 16.15], [4.34, -2.05, 16.11], [3.34, -7.07, 16.06], [18.25, -2.24, 16.06], [15.27, -1.63, 16.08], [12.3, -1.03, 16.11], [9.32, -0.46, 16.14], [6.34, 0.14, 16.16], [6.34, -7.65, 16.13], [2.34, -4.28, 16.1], [17.26, 0.56, 16.06], [14.28, 1.18, 16.07], [11.31, 1.78, 16.11], [1.34, -1.42, 16.05], [19.23, -5.07, 16.04], [2.51, -2.36, 1.2], [5.47, -6.58, 1.22], [5.52, -2.39, 1.18], [8.5, -6.56, 1.23], [8.47, -2.39, 1.16], [8.5, 1.89, 1.18], [11.44, -2.38, 1.21], [11.42, 1.88, 1.15], [14.42, -2.35, 1.22], [14.4, 1.87, 1.25], [17.43, -2.32, 1.18], [17.4, 1.86, 1.22], [2.47, -6.58, 1.17], [2.51, -0.25, 3.37], [5.48, -4.49, 3.34], [5.51, -0.26, 3.35], [8.47, -4.47, 3.34], [8.49, -0.26, 3.32], [11.46, -4.47, 3.36], [11.44, -0.25, 3.34], [14.43, -4.46, 3.36], [14.42, -0.25, 3.38], [17.4, -4.45, 3.37], [17.43, -0.25, 3.39], [17.4, 3.97, 3.37], [2.5, -4.48, 3.37], [5.49, -6.6, 5.45], [5.49, -2.38, 5.44], [8.5, -6.59, 5.44], [8.47, -2.36, 5.42], [11.46, -6.59, 5.44], [11.47, -2.36, 5.42], [11.46, 1.86, 5.47], [14.44, -2.35, 5.48], [14.35, 1.87, 5.4], [17.4, -2.32, 5.52], [17.42, 1.85, 5.47], [2.48, -6.6, 5.5], [2.56, -2.38, 5.42], [5.5, -4.5, 7.59], [5.53, -0.26, 7.62], [8.49, -4.47, 7.58], [8.46, -0.28, 7.6], [11.48, -4.47, 7.55], [11.46, -0.24, 7.59], [14.48, -4.49, 7.68], [14.45, -0.22, 7.66], [17.38, -4.47, 7.64], [17.37, -0.16, 7.74], [20.38, -4.54, 7.57], [2.49, -4.49, 7.69], [2.54, -0.28, 7.6], [5.52, -2.34, 9.7], [8.44, -6.6, 9.63], [8.57, -2.36, 9.56], [11.48, -6.6, 9.71], [11.52, -2.38, 9.62], [11.32, 1.78, 9.83], [14.43, -2.31, 9.75], [17.41, -2.34, 9.74], [2.56, -6.75, 9.67], [2.7, -2.38, 9.94], [5.47, -6.61, 9.6], [17.36, 1.91, 9.1]], "top_of_the_easiest_route_A": [[4.07, -2.96, 20.23], [7.05, -7.25, 20.27], [7.02, -2.95, 20.13], [10.07, -7.24, 20.22], [9.94, -2.94, 20.15], [10.05, 1.24, 20.07], [12.95, -2.95, 20.23], [12.98, 1.25, 20.24], [15.9, -2.94, 20.19], [15.91, 1.29, 20.24], [18.9, -2.94, 20.0], [1.04, -3.0, 20.2], [4.07, -7.22, 20.16], [9.65, 1.23, 17.33], [9.64, -6.64, 17.4], [6.63, -6.01, 17.51], [14.61, 2.84, 17.38], [14.6, -4.99, 17.34], [11.64, -4.39, 17.37], [8.69, -3.79, 17.4], [5.67, -3.2, 17.34], [4.65, -8.25, 17.39], [19.56, -3.42, 17.26], [16.62, -2.8, 17.28], [13.67, -2.16, 17.41], [10.69, -1.56, 17.45], [7.67, -1.01, 17.46], [4.68, -0.43, 17.42], [3.65, -5.4, 17.45], [18.61, -0.58, 17.48], [15.66, 0.02, 17.44], [12.64, 0.64, 17.35], [2.67, -2.58, 17.34], [17.58, 2.24, 17.33], [12.95, -5.62, 18.62], [10.05, -4.92, 18.53], [7.0, -4.25, 18.61], [17.94, -3.88, 18.43], [14.98, -3.34, 18.5], [12.02, -2.62, 18.53], [9.03, -2.16, 18.51], [5.99, -1.6, 18.4], [4.98, -6.58, 18.49], [2.0, -6.07, 18.4], [16.96, -1.17, 18.32], [13.97, -0.44, 18.32], [10.95, 0.21, 18.43], [7.99, 0.69, 18.52], [8.03, -7.13, 18.57], [3.89, -3.72, 18.49], [0.98, -3.05, 18.32], [15.96, 1.76, 18.38], [12.97, 2.33, 18.62], [3.01, -0.92, 18.32], [3.0, -8.7, 18.33], [2.6, -5.1, 20.08], [2.6, -0.89, 20.22], [5.61, -5.18, 19.99], [5.53, -0.87, 20.19], [8.58, -5.18, 19.93], [8.48, -0.85, 20.08], [11.48, -5.02, 20.03], [11.48, -0.91, 20.07], [14.46, -5.02, 19.99], [14.42, -0.83, 20.17], [17.39, -5.05, 20.1], [17.35, -0.87, 20.23], [17.5, 3.38, 20.18], [4.02, -0.25, 1.31], [6.98, -4.49, 1.25], [7.02, -0.26, 1.25], [9.96, -4.47, 1.27], [9.96, -0.27, 1.2], [12.98, -4.47, 1.28], [12.92, -0.26, 1.26], [15.92, -4.46, 1.27], [15.9, -0.24, 1.35], [18.86, -4.47, 1.26], [18.95, -0.24, 1.27], [0.98, -0.26, 1.31], [4.01, -4.48, 1.24], [6.99, -6.59, 3.34], [6.97, -2.38, 3.3], [9.98, -6.6, 3.33], [9.98, -2.38, 3.28], [9.98, 1.83, 3.31], [12.95, -2.39, 3.33], [12.93, 1.85, 3.32], [15.96, -2.37, 3.31], [15.93, 1.84, 3.34], [18.9, -2.37, 3.32], [1.02, -2.36, 3.34], [3.97, -6.59, 3.33], [4.0, -2.37, 3.32], [6.99, -4.49, 5.44], [6.98, -0.28, 5.43], [9.97, -4.52, 5.45], [10.02, -0.27, 5.37], [12.99, -4.48, 5.45], [12.92, -0.28, 5.48], [15.95, -4.5, 5.46], [15.96, -0.26, 5.48], [18.89, -4.49, 5.46], [18.92, -0.26, 5.5], [1.01, -0.26, 5.46], [3.99, -4.49, 5.49], [4.03, -0.27, 5.48], [7.03, -2.37, 7.36], [9.96, -6.55, 7.5], [10.04, -2.55, 7.44], [10.06, 1.92, 7.47], [13.08, -2.38, 7.39], [12.92, 1.8, 7.52], [15.96, -2.36, 7.57], [15.94, 1.82, 7.53], [18.88, -2.38, 7.57], [1.02, -2.38, 7.54], [3.98, -6.59, 7.46], [4.01, -2.38, 7.59], [6.98, -6.64, 7.48], [6.78, -0.16, 10.04], [9.98, -4.55, 9.57], [10.11, -1.17, 10.21], [13.05, -4.68, 9.54], [13.0, -0.34, 9.59], [15.91, -4.55, 9.74], [15.99, -0.34, 9.64], [18.86, -4.45, 9.6], [18.92, -0.34, 9.72], [0.95, -0.26, 9.51], [4.07, -4.4, 9.6], [3.9, -0.27, 9.62], [6.95, -4.85, 9.6], [8.04, -7.17, 11.48], [4.99, -6.52, 11.48], [2.0, -5.85, 11.37], [12.95, -5.58, 11.23], [9.93, -4.9, 11.43], [6.98, -4.23, 11.39], [3.99, -3.72, 11.35], [18.87, 1.01, 11.21], [17.92, -3.94, 11.28], [14.97, -3.45, 11.37], [11.88, -2.72, 11.43], [8.91, -2.02, 11.36], [6.02, -1.42, 11.38], [3.07, -0.9, 11.29], [20.86, -4.53, 11.23], [16.87, -1.09, 11.3], [13.89, -0.62, 11.29], [10.92, 0.1, 11.34], [7.95, 0.66, 11.4], [15.87, 1.69, 11.27], [12.97, 2.37, 11.18], [6.31, 0.2, 12.63], [6.33, -7.62, 12.38], [3.32, -7.03, 12.38], [11.29, 1.76, 12.46], [11.27, -6.05, 12.37], [8.3, -5.43, 12.4], [5.33, -4.84, 12.41], [2.35, -4.27, 12.48], [16.26, 3.4, 12.41], [16.25, -4.46, 12.48], [13.24, -3.84, 12.37], [10.26, -3.24, 12.43], [7.34, -2.61, 12.48], [4.38, -2.06, 12.35], [1.38, -1.45, 12.28], [18.23, -2.23, 12.35], [15.22, -1.67, 12.36], [12.26, -1.06, 12.44], [9.25, -0.38, 12.58], [17.22, 0.54, 12.42], [14.27, 1.16, 12.43], [9.64, -6.56, 13.74], [6.66, -5.99, 13.71], [3.67, -5.39, 13.69], [14.59, -5.0, 13.68], [11.62, -4.38, 13.7], [8.64, -3.77, 13.74], [5.66, -3.17, 13.71], [2.67, -2.56, 13.63], [19.56, -3.37, 13.64], [16.59, -2.78, 13.66], [13.6, -2.2, 13.68], [10.63, -1.57, 13.74], [7.66, -0.97, 13.78], [4.66, -0.38, 13.72], [4.66, -8.23, 13.66], [18.56, -0.57, 13.66], [15.6, 0.01, 13.64], [12.62, 0.63, 13.66], [9.63, 1.27, 13.7], [17.59, 2.24, 13.61], [14.6, 2.82, 13.65], [7.99, 0.74, 14.96], [7.96, -7.11, 14.97], [4.98, -6.51, 14.91], [12.94, 2.31, 14.89], [12.95, -5.53, 14.89], [9.98, -4.93, 14.92], [6.99, -4.35, 14.94], [4.01, -3.72, 14.89], [3.01, -8.76, 14.82], [17.91, -3.96, 14.84], [14.92, -3.34, 14.88], [11.96, -2.71, 14.93], [8.98, -2.1, 14.97], [6.01, -1.5, 14.96], [3.02, -0.92, 14.85], [1.98, -5.93, 14.88], [16.93, -1.12, 14.87], [13.95, -0.5, 14.88], [10.98, 0.12, 14.92], [1.01, -3.1, 14.86], [15.9, 1.71, 14.87], [11.3, -6.03, 16.16], [8.32, -5.46, 16.19], [5.33, -4.89, 16.16], [16.26, -4.47, 16.1], [13.28, -3.84, 16.14], [10.31, -3.24, 16.16], [7.33, -2.67, 16.16], [4.33, -2.05, 16.11], [3.34, -7.07, 16.06], [18.24, -2.24, 16.06], [15.27, -1.64, 16.09], [12.3, -1.03, 16.12], [9.32, -0.44, 16.15], [6.33, 0.16, 16.16], [6.33, -7.64, 16.12], [2.34, -4.28, 16.1], [17.26, 0.56, 16.06], [14.28, 1.18, 16.08], [11.3, 1.8, 16.11], [1.35, -1.42, 16.05], [19.24, -5.07, 16.05], [2.51, -2.36, 1.2], [5.47, -6.58, 1.22], [5.52, -2.39, 1.17], [8.5, -6.56, 1.22], [8.47, -2.4, 1.15], [8.5, 1.88, 1.18], [11.44, -2.4, 1.2], [11.43, 1.86, 1.15], [14.43, -2.37, 1.21], [14.41, 1.87, 1.24], [17.43, -2.33, 1.17], [17.41, 1.86, 1.21], [2.48, -6.58, 1.17], [2.51, -0.25, 3.37], [5.48, -4.49, 3.34], [5.5, -0.26, 3.34], [8.48, -4.48, 3.34], [8.48, -0.28, 3.32], [11.47, -4.5, 3.35], [11.47, -0.27, 3.31], [14.46, -4.48, 3.34], [14.42, -0.27, 3.38], [17.42, -4.48, 3.35], [17.44, -0.26, 3.38], [17.4, 3.96, 3.36], [2.51, -4.48, 3.36], [5.49, -6.59, 5.43], [5.48, -2.38, 5.43], [8.49, -6.62, 5.46], [8.51, -2.37, 5.38], [11.48, -6.62, 5.42], [11.46, -2.39, 5.41], [11.46, 1.83, 5.44], [14.5, -2.37, 5.42], [14.44, 1.83, 5.44], [17.43, -2.37, 5.47], [17.43, 1.84, 5.45], [2.48, -6.59, 5.45], [2.52, -2.38, 5.46], [5.53, -4.45, 7.6], [5.58, -0.35, 7.7], [8.44, -4.44, 7.63], [11.51, -4.56, 7.55], [11.4, -0.33, 7.68], [14.52, -4.49, 7.62], [14.45, -0.25, 7.59], [17.41, -4.53, 7.62], [17.43, -0.25, 7.65], [20.37, -4.52, 7.56], [2.5, -4.46, 7.67], [2.52, -0.3, 7.57], [8.42, -6.68, 9.56], [6.9, -2.53, 9.8], [11.47, -6.68, 9.64], [11.73, -2.61, 9.44], [11.46, 1.69, 9.82], [14.49, -2.4, 9.71], [14.45, 1.73, 9.77], [17.45, -2.42, 9.72], [17.35, 1.89, 9.85], [2.53, -6.61, 9.62], [2.35, -2.3, 9.82], [5.35, -6.63, 9.56], [9.05, -0.29, 8.46]]}, "notes_on_the_results": {"doubts": ["At the interface a lone Ru vacancy's lowest route passes through antisites in r²SCAN. Those weren't sought systematically beside the guest, so the guest's barrier may be too high, and its values don't compare with that vacancy's."]}, "run_times": ["search for forms and paths on the learned potential PET-MAD, 2 runs (302 atoms): 39 to 23,183 s each on 16 vCPUs (AMD EPYC, Intel Xeon 6975P-C).", "r²SCAN relaxations of forms, paths and saddles in the DFT code, 34 runs (302 atoms): 15 to 354 s each on one H100.", "force constants on the learned potential PET-MAD, from which DFT's optimiser starts, 28 runs (302 atoms): 109 to 1,125 s each on 8 vCPUs (AMD EPYC, AMD EPYC 9755, Intel Xeon).", "search for forms and paths on the learned potential PET-MAD, 20 runs (127 to 302 atoms): 3 to 3,195 s each on 8 vCPUs (AMD EPYC, AMD EPYC 9755, Intel Xeon).", "r²SCAN single point, with a search for lower electronic states, in the DFT code, 13 runs (127 to 432 atoms): 38 to 194 s each on one H100.", "PBEsol stresses of the perfect crystal, for its lattice, in the DFT code (2 atoms): 5 s on 16 vCPUs (AMD EPYC).", "PBEsol single point, with a search for lower electronic states, in the DFT code, 4 runs (127 to 302 atoms): 22 to 51 s each on one H100.", "RPBE stresses of the perfect crystal, for its lattice, in the DFT code (2 atoms): 5 s on 16 vCPUs (AMD EPYC).", "RPBE single point, with a search for lower electronic states, in the DFT code, 4 runs (127 to 302 atoms): 23 to 59 s each on one H100.", "PBEsol single point, with a search for lower electronic states, in the DFT code, 2 runs (128 to 303 atoms): 22 to 40 s each on one H200.", "RPBE single point, with a search for lower electronic states, in the DFT code, 2 runs (128 to 303 atoms): 21 to 39 s each on one H200.", "r²SCAN relaxations of forms, paths and saddles in the DFT code, 7 runs (127 atoms): 468 to 1,180 s each on 8 vCPUs (AMD EPYC, AMD EPYC 9755).", "r²SCAN single point, with a search for lower electronic states, in the DFT code (128 atoms): 307 s on 16 vCPUs (AMD EPYC).", "r²SCAN relaxation (127 atoms): 116 s on 8 vCPUs (Intel Xeon).", "r²SCAN single point, with a search for lower electronic states, in the DFT code (128 atoms): 28 s on one H200.", "r²SCAN relaxation (431 atoms): 17 s on one H100."]}